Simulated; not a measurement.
{"material": "amorphous Hf₆₀Al₂₀Zr₁₄Si₆ oxynitride with 49% N", "nominal_atomic_percent": {"Al": 7.92, "Hf": 23.75, "N": 29.6, "O": 30.81, "Si": 2.38, "Zr": 5.54}, "how_its_cells_were_made": "The learned potential PET-MAD-S 1.6 cooled 6 melts of about 101 atoms (starting temperature 4200 to 4500 K) at 93 to 290 K/ps, with its pressure corrected to DFT's, to 45% of their starting temperature, and then to 300 K in a few ps. VASP, in r²SCAN+rVV10 without spin, then relaxed each glass's atoms and volume at 0 K. Springs kept the hot anions from pairing. So fast a quench leaves more disorder than a real glass has, and the composition may really crystallise or unmix.", "cell": "Number 1 of 6. One cell's values scatter about the glass's.", "atoms_in_the_cell": {"Al": 8, "Hf": 24, "N": 30, "O": 31, "Si": 2, "Zr": 6}, "structure": {"method": "A learned potential's quench, last relaxed in r²SCAN+rVV10 by our DFT code.", "cubic_cell_side_angstrom": 10.787, "positions_angstrom": {"Al": [[9.63, 0.44, 1.89], [4.11, 3.9, 9.92], [6.88, 3.92, 5.65], [9.29, 9.8, 6.87], [9.87, 7.58, 2.22], [8.34, 3.16, 0.61], [1.38, 2.2, 3.22], [1.15, 8.06, 6.39]], "Hf": [[9.18, 4.55, 3.36], [5.68, 6.06, 3.78], [6.49, 5.51, 0.53], [6.73, 3.09, 8.67], [7.16, 8.46, 0.91], [5.2, 8.6, 9.29], [2.26, 0.1, 5.97], [3.98, 3.36, 5.33], [9.66, 8.76, 10.19], [1.76, 10.22, 1.18], [7.28, 9.4, 4.11], [4.23, 3.23, 2.22], [4.4, 0.37, 3.41], [4.3, 0.53, 10.13], [5.84, 0.62, 6.52], [1.93, 7.87, 9.88], [0.58, 0.16, 8.69], [9.51, 5.13, 6.78], [1.1, 2.64, 0.35], [4.33, 6.02, 7.47], [1.92, 5.63, 2.49], [7.18, 7.2, 6.35], [10.16, 1.84, 5.3], [9.61, 5.49, 10.17]], "N": [[8.61, 10.14, 0.76], [4.84, 4.42, 0.73], [3.42, 9.29, 10.56], [2.22, 6.92, 0.87], [2.91, 7.07, 6.1], [5.56, 7.34, 0.09], [0.58, 1.17, 1.74], [4.74, 1.36, 1.52], [9.09, 0.27, 4.01], [2.14, 3.64, 1.94], [0.22, 9.09, 2.22], [8.91, 7.12, 0.67], [3.22, 2.02, 3.97], [0.75, 9.62, 10.27], [3.31, 9.56, 2.7], [3.78, 6.69, 3.21], [8.24, 5.43, 4.97], [7.8, 4.53, 9.98], [0.96, 0.82, 4.53], [5.26, 10.55, 8.31], [4.17, 10.38, 5.42], [9.45, 10.07, 8.64], [5.27, 4.01, 3.87], [6.45, 0.68, 4.14], [8.34, 1.88, 2.12], [5.93, 7.93, 4.75], [5.52, 2.64, 6.43], [5.97, 10.17, 10.71], [7.43, 1.87, 10.32], [2.82, 4.48, 6.9]], "O": [[3.5, 7.21, 8.82], [7.47, 1.25, 7.61], [5.76, 7.5, 7.65], [0.54, 6.24, 6.23], [7.65, 9.4, 6.24], [0.22, 2.07, 9.32], [2.12, 4.89, 4.43], [8.67, 6.7, 7.58], [0.04, 7.14, 9.5], [10.76, 3.42, 6.39], [10.25, 8.65, 5.95], [10.55, 4.69, 8.55], [5.19, 4.76, 8.78], [6.2, 9.53, 2.41], [7.87, 3.93, 7.18], [8.8, 8.3, 3.47], [8.15, 2.79, 4.7], [10.63, 6.01, 2.8], [7.49, 8.62, 9.55], [1.6, 9.45, 7.51], [7.84, 4.45, 1.88], [2.35, 1.04, 10.56], [10.65, 3.18, 3.7], [1.73, 9.06, 4.98], [10.33, 0.48, 6.73], [2.03, 1.44, 7.46], [4.8, 2.37, 9.41], [2.35, 3.79, 9.77], [6.65, 6.74, 2.24], [10.12, 3.83, 0.54], [5.8, 5.49, 6.0]], "Si": [[2.04, 5.62, 5.86], [7.88, 1.48, 3.71]], "Zr": [[6.72, 0.71, 1.23], [10.71, 9.68, 4.11], [1.29, 3.35, 8.01], [3.98, 7.92, 1.42], [7.51, 0.0, 9.25], [3.75, 8.36, 4.6]]}}, "density": {"method": "The volume that VASP's r²SCAN+rVV10 gave after the learned potential's quench.", "known_error": "It was 4% from the measured density (root mean square) in 45 oxide glasses and dense films.", "g_per_cm3": 7.96}, "thermal_conductivity": {"method": "Calculated by the harmonic theory of Allen and Feldman, in r²SCAN+rVV10 without spin, by our plane-wave PAW DFT code. That relaxed the cell's atoms again at its volume, to 0.003 eV/Å, and found its force constants by perturbation theory, at 500 eV and Γ. They were interpolated to 4×4×4 wavevectors, with the long-ranged forces of the Born charges. A mode's diffusivity sums its couplings to the others by the heat flux, and we gave that sum's delta function a Gaussian's standard deviation of 1.2 meV, which is four spacings of the lower half of the modes. The modes have Bose–Einstein statistics, and the structure is frozen at every temperature. Anharmonicity, the long free paths of sound waves, any electrons' heat and a film's interfaces are left out.", "known_error": "It usually reads low, and it failed its check on films. For about 55 bulk oxide glasses at room temperature, it gave a median 0.8 of the measured value, and 0.65 to 1.1 for eight in ten. About a quarter of those were measured as diffusivities, which we multiplied by our own heat capacities. For 19 oxide and nitride films the median was 0.8 too, but that range was 0.5 to 1.6, and it predicted the changes between one laboratory's films no better than assuming none. In–Zn and In–Ga–Zn oxides read 0.45 to 0.75, and no oxide of Hf or Zr could be checked. Other temperatures are nearly unchecked, and the cold values can be much lower still, as Si₃N₄'s was at 100 K.", "at_300_k_w_per_m_k": 0.77, "along_x_y_and_z_at_300_k_w_per_m_k": [0.723, 0.804, 0.782], "by_temperature_w_per_m_k": {"100 K": 0.37, "150 K": 0.51, "200 K": 0.622, "250 K": 0.707, "300 K": 0.77, "400 K": 0.851, "500 K": 0.897, "600 K": 0.925}}, "dielectric_response": {"method": "Perturbation theory in r²SCAN+rVV10 by our DFT code, on a shifted 2×2×2 mesh, with the ions' part from the harmonic modes at Γ. One soft mode can dominate that part in a cell.", "known_error": "These weren't themselves checked against measurements. In 356 oxide cells both constants were a median 2% above those of a method in VASP, whose static constant erred by about 25% against measured oxides. That one was 1.6 to 1.8 times too high for five of nine films with much La or Zr, and only 0.4 to 0.6 of the four highest measured constants, those of Nb₂O₅, SrTa₂O₆, LaLuO₃ and a bismuth borate.", "electronic_dielectric_constant": 5.57, "static_dielectric_constant": 24.2, "mean_born_charges_e": {"Al": 2.98, "Hf": 4.87, "N": -3.16, "O": -2.59, "Si": 3.08, "Zr": 4.7}}, "notes_on_the_results": {"remarks": ["1 of the 6 melts showed Bragg peaks at first, and ended amorphous only when cooled again, faster."]}, "run_times": ["r²SCAN+rVV10 relaxation, perturbation theory with a field and Allen–Feldman sums in our DFT code (101 atoms): 799 s on 16 vCPUs (AMD EPYC)."]}